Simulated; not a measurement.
{"property": "hyperfine couplings of a paramagnetic defect, as ESR and ENDOR would see them", "host": "Hf₀.₅Zr₀.₅O₂ in hafnia's polar orthorhombic form, with Hf and Zr in alternate (001) planes", "formula": "HfZrO4", "defect": "Mg on a site of Hf next to Ti on a site of Hf", "symbol": "Mg_Hf–Ti_Hf", "charge": -1, "spin_S": "1/2", "method": "Every coupling is calculated by DFT, and not measured, in the plane-wave PAW program VASP 6.6.1 (a patched build), with the tensors as in Szász, Hornos, Marsman and Gali (Phys. Rev. B 88, 075202). Each is under its method's name: the screened hybrid HSE06; DD-PBE0, an unscreened hybrid with a share of 1/ε∞ = 0.205 of exact exchange (with ε∞ from r²SCAN in our DFT code); the meta-GGA r²SCAN; or the GGA PBEsol. With less exact exchange a trapped carrier tends to spread further. The cell has 144 sites, on r²SCAN's lattice from our DFT code, with the Γ point alone, a cutoff of 405 eV and the PAW files Hf_sv, Mg_pv, O, Ti_sv and Zr_sv_GW. The starting structure and the spin came from an earlier search over sites, shapes and spins, in r²SCAN and HSE06 in our DFT code. HSE06 relaxed it at that spin, aiming at forces under 0.05 eV/Å. Each method was then made self-consistent at that one structure and spin, from HSE06's orbitals. The contact term includes VASP's perturbative term for the core's polarisation at O and Ti, which VASP finds with a GGA's potential in every method. It leaves out the frozen core's polarisation at Hf, Mg and Zr. No quadrupole coupling is given for Hf, as the field gradient there depends too much on the PAW file or on spin–orbit coupling. The calculation is scalar-relativistic, with no spin–orbit coupling, and so has no g shift and no orbital term. It has no vibrations either. Nuclear spins, moments and abundances are from EasySpin's table, after Stone (IAEA INDC(NDS)-0658 and 0650).", "lab_check": "For nuclei other than transition-metal guests' own, the method passed its check against 73 measured couplings of 45 centres: HSE06's median error in a coupling's size was 7%, with 65 within 30%. DD-PBE0's was 7%, r²SCAN's 10% and PBEsol's 19%. HSE06's median error in 16 measured quadrupole couplings' sizes was 8%, and 58 of 71 centres had the point group of their source's model. Signs weren't checked, and many of the measured values were read from abstracts or from others' tables. Another 8 measured centres have no finished calculation.", "known_error": "In tests in HSE06 on a few centres, the largest coupling of the atom with the most spin changed by up to 7% in a cell twice as large (5 centres, in SiC, AlN, Si₃N₄ and HfO₂), by up to 3% with a higher cutoff and finer grids (9 centres), and by under 1% when relaxed further (10). In the first two of those tests, weaker couplings changed by up to 11% and 6%. All of those were at the Γ point. For five more centres in smaller cells of InGaZnO₄, In₂O₃ and ZnO, three of them at a mean-value point, the higher cutoff and finer grids changed none by over 4%. In narrower gaps the spin reaches further, and the errors are larger: for Se⁺ in Si, in PBEsol, 512 sites on a mesh changed the nearest Si's coupling by about 20%, and a weaker one by over a factor of two. Each PAW file was tested on a few small radicals or free ions, against all-electron X2C in PySCF in the same functional, with the coupling's operator by our own code. Each isotope below has VASP's error in a for the worst test with s-like spin, and for the worst with pure p or d spin, whose a comes from polarisation alone, where there was such a test. Those errors are percentages of the all-electron HSE06 value, and a positive one lies on the side away from zero. With p or d spin, much of r²SCAN's and PBEsol's difference from HSE06 in a is this error in the core's treatment, so b and the atoms' spins compare the functionals more fairly. The field gradients weren't tested in that way. Quadrupole couplings of B, Zn, Ga, Ge and In may be somewhat off. Searching 61 defects again, with three times the random moves, found a lower state at 7 of their 183 stable charges (4%).", "definitions": "Couplings are for H = S·A·I, with the state's whole spin S, and include the sign of the isotope's magnetic moment. The isotropic part a is the contact term. The axial part b is half of the dipolar principal value of largest size, so an axial tensor has a + 2b along its axis and a − b across it. At g = 2, 28.0 MHz splits a line by 1 mT. Vzz is the electric field gradient's principal value of largest size, and η is |Vxx − Vyy|/|Vzz|. In the methods other than HSE06, b and Vzz are from the principal values whose axes lie nearest to HSE06's. An atom's spin is the net spin, in electrons, of all the space that is nearer to it than to any other atom, so a vacancy's is shared among its neighbours. The parts by angular momentum are those within its PAW sphere, which misses much of a diffuse orbital and can take in some of a neighbour's. Places are in Å from the defect's middle. They and the axes are in the Cartesian frame of the primitive cell below. A small v is a vacancy.", "notes": ["In the search this charge was never the lowest, at any Fermi level in the gap, so it would be seen only out of equilibrium, as after light or irradiation.", "A small a of Zr is rough, and wasn't used in finding the point group. The couplings were calculated with VASP's fine grid doubled. "], "structure_in_HSE06": {"in_words": "One Mg lies on a 7-fold site of Hf, with 7 O at 2.08 to 2.53 Å. One Ti lies on a 7-fold site of Hf, with 7 O at 1.78 to 2.57 Å. Those two atoms are 3.72 Å apart.", "atoms_as_element_x_y_z_spin": ["Mg -1.31 -1.32 0.06 0.00", "Ti 1.31 1.32 -0.06 0.00", "O 0.42 -0.02 -0.83 0.02", "O 1.77 0.44 1.62 0.00", "O 2.99 0.44 -0.78 0.00", "O 2.19 2.71 -1.32 0.00", "O -0.07 2.39 1.06 0.00", "O -2.80 -2.27 1.15 0.00", "O -2.27 0.32 -0.83 0.87", "O -0.85 -0.27 1.82 0.01", "O -0.11 -2.66 1.21 0.00", "O -0.30 -2.58 -1.36 0.00", "O 2.53 2.80 1.18 0.00", "O -3.07 -2.34 -1.44 0.02", "O -0.48 2.52 -1.46 0.02"]}, "spin_on_all_atoms_by_element": {"HSE06": {"Hf": -0.01, "Mg": -0.01, "O": 1.03, "Ti": 0.0, "Zr": -0.02}, "DD-PBE0": {"Hf": -0.01, "Mg": 0.0, "O": 1.03, "Ti": 0.0, "Zr": -0.02}, "r²SCAN": {"Hf": -0.01, "Mg": -0.01, "O": 1.04, "Ti": 0.0, "Zr": -0.02}, "PBEsol": {"Hf": -0.01, "Mg": 0.0, "O": 1.03, "Ti": 0.0, "Zr": -0.02}}, "isotopes": {"²⁵Mg": {"I": "5/2", "γ/2π_MHz/T": -2.608, "Q_barn": 0.199, "natural_abundance_percent": 10.0, "tests_on_radicals": {"with s-like spin": {"all_electron_a_in_HSE06_MHz": -177, "VASP's_error_percent": {"HSE06": 0, "r²SCAN": -6, "PBEsol": 0}}, "VASP's_error_in_b_in_HSE06_percent": 1}}, "⁴⁷Ti": {"I": "5/2", "γ/2π_MHz/T": -2.404, "Q_barn": 0.302, "natural_abundance_percent": 7.44, "tests_on_radicals": {"with pure d spin": {"all_electron_a_in_HSE06_MHz": 54.8, "VASP's_error_percent": {"HSE06": 21, "r²SCAN": -7}}, "with s-like spin": {"all_electron_a_in_HSE06_MHz": -40.1, "VASP's_error_percent": {"HSE06": -18, "r²SCAN": 28, "PBEsol": -20}}, "VASP's_error_in_b_in_HSE06_percent": 6}}, "¹⁷O": {"I": "5/2", "γ/2π_MHz/T": -5.774, "Q_barn": -0.0256, "natural_abundance_percent": 0.038, "tests_on_radicals": {"with s-like spin": {"all_electron_a_in_HSE06_MHz": -275, "VASP's_error_percent": {"HSE06": 3, "r²SCAN": 15, "PBEsol": 6}}, "with pure p spin": {"all_electron_a_in_HSE06_MHz": -58.8, "VASP's_error_percent": {"HSE06": 5, "r²SCAN": 69, "PBEsol": 19}}, "VASP's_error_in_b_in_HSE06_percent": 2}}, "¹⁷⁷Hf": {"I": "7/2", "γ/2π_MHz/T": 1.728, "Q_barn": 3.37, "natural_abundance_percent": 18.6, "tests_on_radicals": {"with pure d spin": "none", "with s-like spin": {"all_electron_a_in_HSE06_MHz": 511, "VASP's_error_percent": {"HSE06": 10, "r²SCAN": 10, "PBEsol": 12}}, "VASP's_error_in_b_in_HSE06_percent": -7}}, "⁹¹Zr": {"I": "5/2", "γ/2π_MHz/T": -3.975, "Q_barn": -0.176, "natural_abundance_percent": 11.22, "tests_on_radicals": {"with pure d spin": {"all_electron_a_in_HSE06_MHz": 241, "VASP's_error_percent": {"HSE06": 16, "r²SCAN": 58}}, "with s-like spin": {"all_electron_a_in_HSE06_MHz": -255, "VASP's_error_percent": {"HSE06": -12, "r²SCAN": -9, "PBEsol": -10}}, "VASP's_error_in_b_in_HSE06_percent": 0}}}, "about_the_shells": "No symmetry was imposed on the runs. The approximate point group has those of the crystal's operations that keep the nearby atoms within 0.07 Å (0.2 Å in a flexible network, if its bonds match), and the main spins and their couplings within 15%, in HSE06 or on a mesh if one was run. Spins and tensors are averaged over it, since the supercell and its k-point often have less symmetry than the defect. Where they split like nuclei by more than that, the group found is too low. A shell is the nuclei of one element that lie about as far from the defect's middle and whose principal values match within about 5% of the largest, by symmetry or by chance. Its values are their mean, and its place, neighbours and axis are those of one of them. Only the defect's own atoms, those with the most spin and the most strongly coupled are given, and none that lies nearly as close to the defect's image in the next cell. The values are for one frozen structure, whose spin can be gathered on fewer atoms than ESR finds. A real centre that hops or tunnels between like distortions shows their average, and one on another of the host's sites may differ.", "approximate_point_group": "C1", "shells": [{"nucleus": "²⁵Mg", "count": 1, "role": "the defect's own", "place_Å": "-1.31 -1.32 0.06", "from_the_nearest_atom_with_the_most_spin_Å": 2.1, "neighbours": "6 O at 2.08 to 2.34 Å", "spin_on_each_atom": {"HSE06": -0.005, "DD-PBE0": -0.004, "r²SCAN": -0.005, "PBEsol": -0.004}, "spin_in_its_sphere_in_HSE06": {"s": -0.001, "p": -0.001}, "isotropic_a_MHz": {"HSE06": 2.85, "DD-PBE0": 2.8, "r²SCAN": 2.79, "PBEsol": 2.71}, "axial_b_MHz": {"HSE06": -0.25, "DD-PBE0": -0.25, "r²SCAN": -0.19, "PBEsol": -0.18}, "principal_values_in_HSE06_MHz": [3.12, 3.09, 2.35], "axis_of_b_in_HSE06": "-0.44 0.81 -0.40", "quadrupole_coupling_eQVzz/h_MHz": {"HSE06": 4.59, "DD-PBE0": 4.62, "r²SCAN": 4.88, "PBEsol": 4.91}, "η_in_HSE06": 0.23}, {"nucleus": "⁴⁷Ti", "count": 1, "role": "the defect's own", "place_Å": "1.31 1.32 -0.06", "from_the_nearest_atom_with_the_most_spin_Å": 3.8, "neighbours": "7 O at 1.78 to 2.57 Å", "spin_on_each_atom": {"HSE06": -0.001, "DD-PBE0": 0.0, "r²SCAN": -0.001, "PBEsol": -0.001}, "isotropic_a_MHz": {"HSE06": 0.18, "DD-PBE0": 0.2, "r²SCAN": 0.34, "PBEsol": 0.57}, "core's_part_of_a_in_HSE06_MHz": -0.04, "axial_b_MHz": {"HSE06": -0.07, "DD-PBE0": -0.07, "r²SCAN": -0.06, "PBEsol": -0.02}, "principal_values_in_HSE06_MHz": [0.32, 0.18, 0.04], "quadrupole_coupling_eQVzz/h_MHz": {"HSE06": -31.3, "DD-PBE0": -31.4, "r²SCAN": -30.9, "PBEsol": -32.0}, "η_in_HSE06": 0.78}, {"nucleus": "¹⁷O", "count": 1, "role": "the one with the most spin in HSE06", "place_Å": "-2.27 0.32 -0.83", "neighbours": "1 Mg at 2.10 Å, 1 Hf at 2.28 Å and 1 Zr at 2.29 Å", "spin_on_each_atom": {"HSE06": 0.872, "DD-PBE0": 0.852, "r²SCAN": 0.799, "PBEsol": 0.641}, "spin_in_its_sphere_in_HSE06": {"s": 0.012, "p": 0.692}, "isotropic_a_MHz": {"HSE06": -47.6, "DD-PBE0": -44.1, "r²SCAN": -95.9, "PBEsol": -25.0}, "core's_part_of_a_in_HSE06_MHz": 109, "axial_b_MHz": {"HSE06": -128, "DD-PBE0": -126, "r²SCAN": -119, "PBEsol": -93.7}, "principal_values_in_HSE06_MHz": [-304, 81.2, 79.9], "axis_of_b_in_HSE06": "0.72 0.57 0.39", "quadrupole_coupling_eQVzz/h_MHz": {"HSE06": -14.8, "DD-PBE0": -14.5, "r²SCAN": -13.5, "PBEsol": -10.0}, "η_in_HSE06": 0.03}, {"nucleus": "¹⁷O", "count": 1, "place_Å": "-4.85 -0.23 -0.84", "from_the_nearest_atom_with_the_most_spin_Å": 2.64, "neighbours": "2 Hf at 2.02 to 2.21 Å and 1 Zr at 2.16 Å", "spin_on_each_atom": {"HSE06": 0.057, "DD-PBE0": 0.063, "r²SCAN": 0.076, "PBEsol": 0.1}, "spin_in_its_sphere_in_HSE06": {"s": 0.002, "p": 0.052}, "isotropic_a_MHz": {"HSE06": -11.2, "DD-PBE0": -10.7, "r²SCAN": -14.7, "PBEsol": -8.01}, "core's_part_of_a_in_HSE06_MHz": 8.46, "axial_b_MHz": {"HSE06": -10.2, "DD-PBE0": -11.1, "r²SCAN": -13.1, "PBEsol": -15.8}, "principal_values_in_HSE06_MHz": [-31.6, -1.11, -0.92], "axis_of_b_in_HSE06": "1.00 -0.04 0.00", "quadrupole_coupling_eQVzz/h_MHz": {"HSE06": 1.79, "DD-PBE0": 1.76, "r²SCAN": 1.69, "PBEsol": 1.64}, "η_in_HSE06": 0.64}, {"nucleus": "¹⁷⁷Hf", "count": 1, "place_Å": "-4.08 1.47 -0.06", "from_the_nearest_atom_with_the_most_spin_Å": 2.28, "neighbours": "7 O at 2.02 to 2.28 Å", "spin_on_each_atom": {"HSE06": -0.011, "DD-PBE0": -0.011, "r²SCAN": -0.011, "PBEsol": -0.01}, "spin_in_its_sphere_in_HSE06": {"p": -0.001, "d": -0.01}, "isotropic_a_MHz": {"HSE06": -14.7, "DD-PBE0": -14.4, "r²SCAN": -15.1, "PBEsol": -12.8}, "axial_b_MHz": {"HSE06": -0.76, "DD-PBE0": -0.73, "r²SCAN": -0.73, "PBEsol": -0.5}, "principal_values_in_HSE06_MHz": [-16.3, -14.4, -13.6], "axis_of_b_in_HSE06": "0.76 -0.58 -0.29"}, {"nucleus": "¹⁷O", "count": 1, "place_Å": "0.42 -0.02 -0.83", "from_the_nearest_atom_with_the_most_spin_Å": 2.71, "neighbours": "1 Ti at 1.78 Å, 1 Zr at 2.22 Å and 1 Mg at 2.34 Å", "spin_on_each_atom": {"HSE06": 0.023, "DD-PBE0": 0.026, "r²SCAN": 0.038, "PBEsol": 0.059}, "spin_in_its_sphere_in_HSE06": {"s": 0.001, "p": 0.021}, "isotropic_a_MHz": {"HSE06": -5.12, "DD-PBE0": -5.05, "r²SCAN": -7.39, "PBEsol": -4.37}, "core's_part_of_a_in_HSE06_MHz": 3.46, "axial_b_MHz": {"HSE06": -4.33, "DD-PBE0": -4.83, "r²SCAN": -6.54, "PBEsol": -9.33}, "principal_values_in_HSE06_MHz": [-13.8, -0.88, -0.71], "axis_of_b_in_HSE06": "0.96 -0.26 -0.02", "quadrupole_coupling_eQVzz/h_MHz": {"HSE06": -0.92, "DD-PBE0": -0.84, "r²SCAN": -0.67, "PBEsol": -0.29}, "η_in_HSE06": 0.81}, {"nucleus": "¹⁷O", "count": 1, "place_Å": "-3.48 0.44 -3.37", "from_the_nearest_atom_with_the_most_spin_Å": 2.81, "neighbours": "2 Zr at 2.04 to 2.15 Å and 1 Hf at 2.15 Å", "spin_on_each_atom": {"HSE06": 0.021, "DD-PBE0": 0.023, "r²SCAN": 0.026, "PBEsol": 0.03}, "spin_in_its_sphere_in_HSE06": {"s": 0.001, "p": 0.02}, "isotropic_a_MHz": {"HSE06": -5.06, "DD-PBE0": -4.82, "r²SCAN": -5.94, "PBEsol": -3.67}, "core's_part_of_a_in_HSE06_MHz": 3.22, "axial_b_MHz": {"HSE06": -4.12, "DD-PBE0": -4.35, "r²SCAN": -4.79, "PBEsol": -5.1}, "principal_values_in_HSE06_MHz": [-13.3, -0.98, -0.89], "axis_of_b_in_HSE06": "0.38 0.00 0.92", "quadrupole_coupling_eQVzz/h_MHz": {"HSE06": 2.17, "DD-PBE0": 2.14, "r²SCAN": 2.05, "PBEsol": 1.92}, "η_in_HSE06": 0.78}, {"nucleus": "⁹¹Zr", "count": 1, "place_Å": "-1.71 1.47 -2.73", "from_the_nearest_atom_with_the_most_spin_Å": 2.29, "neighbours": "7 O at 2.03 to 2.29 Å", "spin_on_each_atom": {"HSE06": -0.01, "DD-PBE0": -0.01, "r²SCAN": -0.011, "PBEsol": -0.009}, "spin_in_its_sphere_in_HSE06": {"s": -0.002, "d": -0.008}, "isotropic_a_MHz": {"HSE06": 9.51, "DD-PBE0": 8.95, "r²SCAN": 8.92, "PBEsol": 7.61}, "axial_b_MHz": {"HSE06": -0.22, "DD-PBE0": -0.2, "r²SCAN": -0.2, "PBEsol": 0.01}, "principal_values_in_HSE06_MHz": [9.78, 9.68, 9.07], "axis_of_b_in_HSE06": "-0.42 0.74 0.52", "quadrupole_coupling_eQVzz/h_MHz": {"HSE06": -43.2, "DD-PBE0": -42.7, "r²SCAN": -40.6, "PBEsol": -37.7}, "η_in_HSE06": 0.74}], "agreement_between_methods": {"about": "Each is against HSE06. The overlap is 1 − Σ|s − s′|/Σ(|s| + |s′|) over all atoms, and is 1 where their spins are the same. The counts and the mean are over the shells above that have a principal value of 5 MHz or more in HSE06, and the mean is of the changes' sizes, in the principal value whose axis lies nearest to that of HSE06's largest. DD-PBE0 has nearly HSE06's share of exact exchange in this host, so their agreement is little test.", "DD-PBE0": {"overlap_of_the_atoms'_spins": 0.98, "shells_with_the_same_sign_of_a": "6 of 6", "same_strongest_shell": true, "mean_change_in_the_largest_principal_value_percent": 4}, "r²SCAN": {"overlap_of_the_atoms'_spins": 0.93, "shells_with_the_same_sign_of_a": "6 of 6", "same_strongest_shell": true, "mean_change_in_the_largest_principal_value_percent": 18}, "PBEsol": {"overlap_of_the_atoms'_spins": 0.78, "shells_with_the_same_sign_of_a": "6 of 6", "same_strongest_shell": true, "mean_change_in_the_largest_principal_value_percent": 29}}, "host_crystal": {"space_group": "Pc", "primitive_cell_Å": ["0.0000 5.0511 0.0000", "-0.0077 0.0000 5.0781", "5.2654 0.0000 -0.0080"], "supercell_matrix": [[-2, 1, -1], [1, -2, -1], [-1, -2, 1]], "nearest_image_Å": 12.5}, "run_times": ["a rough start in PBEsol or PBEsol+U, an HSE06 relaxation, and the couplings in HSE06 and then in the three other methods, in VASP (144 atoms): 11,051 s on 16 vCPUs (AMD EPYC)."]}